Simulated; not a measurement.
{"formula": "BaZn2(AsO4)2", "space_group": "P2_1/c", "property": "point defect", "of": {"defect": "As on Zn's site", "site": ["Zn", "4e", 0.4291, 0.0758, 0.7194]}, "method": {"name": "r²SCAN supercell at one k-point, searched from several starting structures in PBEsol, corrected for its size, and set against HSE06's band edges", "program": "VASP 6.6.1, with our DFT code for the band edges and the permittivity, and pydefect 0.10.1 for the correction"}, "notes": ["Charges from +3 to +1 were calculated, in a supercell of 104 atoms whose images lie 12.7 Å apart. There, at one mean-value k-point, away from Γ, VASP relaxed twelve defect structures with PBEsol, and then, with r²SCAN, the best at each charge that the defect held. A relaxation stops, often at its first step in the second functional, once it is predicted to gain under 4 meV more in the first or 8 meV in the second, and that gain is counted. One that runs out of steps may have up to 50 meV left. The size correction (after Kumagai and Oba) uses a static permittivity of 7.2 to 7.5 by axis. Of two sites it is on the one that is lowest at a charge of +3, by 0.06 eV in PBEsol. Its other charges were started only there, and on another site its levels may differ.", "The remaining notes are on the crystal's structure and ground state.", "The gap in r²SCAN is typically 20 to 30% too narrow, by our tests."], "caution": "Some of these results are doubtful; see the notes after them.", "structure": {"cell": {"a": 8.831, "b": 10.027, "c": 9.405, "beta": 91.41}, "sites": [["Ba", "4e", 0.2491, 0.0855, 0.1097], ["Zn", "4e", 0.0804, 0.6857, 0.0568], ["Zn", "4e", 0.4291, 0.0758, 0.7194], ["As", "4e", 0.0598, 0.0861, 0.7431], ["As", "4e", 0.4476, 0.7007, 0.067], ["O", "4e", 0.0093, 0.0638, 0.3076], ["O", "4e", 0.06, 0.1958, 0.6081], ["O", "4e", 0.0547, 0.6308, 0.6226], ["O", "4e", 0.2364, 0.08, 0.8174], ["O", "4e", 0.282, 0.6424, 0.0018], ["O", "4e", 0.4195, 0.1942, 0.5594], ["O", "4e", 0.4383, 0.6381, 0.6206], ["O", "4e", 0.4903, 0.1032, 0.2959]], "relaxed_in": "r²SCAN", "starting_structure": "a measured one from the Crystallography Open Database"}, "values": {"host_band_gap_eV": 5.2, "stable_charges": [1], "further_charges_may_be_stable": true, "transition_levels": [], "formation_energy_with_fermi_level_at_valence_band_top_eV": {"+1": -1.55}, "formation_energy_with_fermi_level_in_mid_gap_eV": 1.05, "growth_for_these_energies": {"favours_the_defect": "most", "chemical_potentials_from_elements_at_0_K_eV": {"As": -0.71, "Zn": -1.97}, "in_equilibrium_with": ["solid As₂O₃ from the Materials Project", "solid Ba₂As₂O₇ from the Materials Project"]}, "opposite_growth": {"chemical_potentials_from_elements_at_0_K_eV": {"As": -2.55, "Zn": -2.17}, "in_equilibrium_with": ["O₂ gas at 1000 K and 1 bar", "solid ZnO from the Materials Project", "solid Ba₃(AsO₄)₂ from the Materials Project"], "adds_to_formation_energy_eV": 1.64}}, "ground_state": {"method": "r²SCAN", "program": "our DFT code", "energy_above_hull_meV_per_atom": 0, "magnetic_order": "none"}, "notes_on_the_results": {"notes": ["Aligned by the mean electrostatic potential, HSE06's valence-band top lies 0.90 eV below r²SCAN's, and its conduction-band bottom 0.44 eV above r²SCAN's, whose gap is 3.86 eV with the supercell's settings. Unless it is said below, a deep level stays put while those edges move, so its depth changes by that edge's shift.", "At a charge of +3, it has 4 O at 1.71 Å, where Zn had 4 O at 1.92 to 1.98 Å. At a charge of +1, it has 4 O at 1.83 to 2.16 Å, where Zn had 4 O at 1.92 to 1.98 Å, and lies 0.4 Å off the site, and one O atom has moved 0.8 Å off its site.", "The following capture's numbers are only for information, and aren't settled, since the energy of one of its two charges isn't. At a charge of +3 the defect can capture an electron from the conduction-band bottom, which frees 3.43 eV. The atoms then move, by 6.0 amu^½ Å in mass-weighted distance, and give 1.70 eV to phonons, so the emission peaks at 1.74 eV. Of that relaxation, 0.35 eV is the correction for the cell's size, mostly for the ions' polarisation beyond it. The motion and its forces are only those within the cell. By the forces that set off that motion, the phonons' mean energy is 52 meV, and so the Huang–Rhys factor is 33. That makes the band 0.70 eV wide at half its height in the cold, and 0.80 eV at 300 K. The two states' parabolas cross 0.44 eV up, which is the classical barrier to capture without light. Any error in HSE06's gap passes into these energies. This capture is at the level (+3/+2), 1.76 eV above the valence-band top and 3.43 eV below the conduction-band bottom. That isn't among the levels above, since the state at a charge of +2 misses being stable by 0.24 eV where it comes nearest. In that state, with one unpaired electron and 76% of the atoms' spin on one As and two O, it has 4 O at 1.78 to 1.93 Å, where Zn had 4 O at 1.92 to 1.98 Å.", "No run was made at a negative charge, since the search stops where PBEsol shows no level of the defect's own for more electrons, so such a state isn't ruled out. No search was made for a distortion that traps its electron on the host's atoms, and one so light is taken to stay free.", "At a charge of +3, but for the move of the valence-band top to HSE06's, holes are bound hardly more deeply than in the perfect crystal, if at all, and may lie on the host. So that charge isn't counted. Whether a charge more positive than +1 is stable isn't known, since that turns on an energy that this method can't give. No charge more negative than +1 was calculated. The defect may rearrange again to take more carriers, so which of those are stable isn't known.", "These numbers aren't settled, and are only for information. With the Fermi level at the valence-band top, the formation energy came out at −4.59 eV at a charge of +3, −2.83 eV at +2 and 3.54 eV at 0. Counted from the valence-band top, the runs put the level (+3/+1) at 1.52 eV and the level (+1/0) at 5.08 eV.", "O₂ is taken as no richer than at 1000 K and 1 bar, and all else is at 0 K. With the Fermi level less than 1.55 eV above the valence-band top its energy is below zero, so it would form until it had pushed the Fermi level back.", "Only the nearest neighbours are listed, so longer bonds may be left out. HSE06 often makes so wide a gap too narrow, by a few tenths of an eV or, in the widest, by over 2 eV, so levels may lie further from one edge or both than is given, and one just inside the true gap may be missed. The edges' error also passes into the formation energies of charged states, and of those with a shallow or localised carrier."], "on_the_method": {"known_error": "This sort of defect wasn't checked systematically, but donors' levels deeper than 0.1 eV were 0.4 eV from measured ones on average, and anion vacancies' 0.6 eV; formation energies were 0.5 eV off for Schottky and Frenkel pairs, nearly all in halides, and a like calculation of neutral oxygen vacancies was 0.8 eV off."}}, "run_times": {"this_property": ["Our DFT code, r²SCAN single point (52 atoms, 16 k-points): 13 s on 16 vCPUs (AMD EPYC).", "Our DFT code, HSE06 single point (52 atoms, 8 k-points): 4.2 min on 32 vCPUs (AMD EPYC).", "Our DFT code, r²SCAN single point with band energies (52 atoms, 24 k-points, bands at 4 k-points): 19 s on 16 vCPUs (AMD EPYC).", "Our DFT code, r²SCAN DFPT Γ-point phonons, permittivity and Born charges with their ground state (52 atoms, 16 k-points, further k-points of its own for the field's response): 4.8 min on 16 vCPUs (AMD EPYC).", "pydefect, finite-size charge corrections, 17 runs: 2 to 3 s each on 4 vCPUs (AMD EPYC), summing to 38 s.", "Its runs, timed or not, include those on the perfect crystal, and any on an element, but not those behind its hull of competing phases."]}}